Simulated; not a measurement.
{"formula": "Zr2Ni3Rh3", "space_group": "Pmmm", "property": "relaxed structure and formation energy", "method": {"name": "r²SCAN", "program": "dft", "known_error": "On magnetic metals in our tests, it missed measured formation enthalpies by 0.08 eV per atom and volumes by 2% on average. Its competing phases and elements may have used any of our builds. Put on one zero, their energies agreed within 0.13 meV per atom in nine of ten, but about one magnetic run in fifty ended in another state."}, "notes": ["A learned potential took the relaxation's first steps, and DFT finished it. No distortion of lower symmetry was looked for, except any that an order of spins or orbitals brings, so the crystal may be unstable against one.", "The hull is built from a list of measured and predicted phases of these elements, in the same method. Most of those were relaxed by a learned potential and then loosely by DFT, which in a few left the potential's cell as it was.", "In our tests the cohesive energies of 22 transition metals missed by 0.4 eV per atom on average, and a compound carries its elements' errors in proportion.", "The states at the Fermi level are averaged over about 0.1 eV.", "A label such as Ni1 counts that element's sites, in the structure's order.", "The formation energy is relative to ω-Zr (lower in r²SCAN than its usual form), ferromagnetic fcc Ni and fcc Rh.", "Our list of phases has no other structure of this formula, so none was compared.", "r²SCAN can give a metal moments that are too large, or that the real one lacks, and can choose the wrong order."], "structure": {"cell": {"a": 3.855, "b": 3.902, "c": 7.515}, "sites": [["Zr", "2q", 0, 0, 0.2492], ["Ni", "1e", 0, 0.5, 0], ["Ni", "2t", 0.5, 0.5, 0.2447], ["Rh", "1b", 0.5, 0, 0], ["Rh", "1d", 0.5, 0, 0.5], ["Rh", "1g", 0, 0.5, 0.5]], "relaxed_in": "r²SCAN", "before_relaxation": {"source": "a calculated one, made by putting other elements into a structure from the Materials Project or the Crystallography Open Database and relaxing it with the learned potential PET-OMat", "space_group": "Pmmm", "cell": {"a": 3.873, "b": 3.892, "c": 7.617}, "sites": [["Zr", "2q", 0, 0, 0.2476], ["Ni", "1e", 0, 0.5, 0], ["Ni", "2t", 0.5, 0.5, 0.2457], ["Rh", "1b", 0.5, 0, 0], ["Rh", "1d", 0.5, 0, 0.5], ["Rh", "1g", 0, 0.5, 0.5]]}}, "values": {"formation_energy_eV_per_atom": -0.6, "energy_above_hull_meV_per_atom": 0, "cohesive_energy_eV_per_atom": 5.81, "band_gap_eV": 0.0, "states_at_fermi_level_per_eV_per_atom": 0.44, "unenhanced_sommerfeld_coefficient_mJ_per_K2_per_mol_of_atoms": 1.04, "density_g_per_cm3": 9.8, "volume_Å3_per_atom": 14.13, "magnetic_order": "ferromagnetic", "kind_of_order_is_decided_in_this_method": true, "net_moment_μB_per_formula_unit": 1.82, "dimensions_of_bonding": 3, "is_polar": false, "nearest_neighbours_Å": {"Ni–Ni": 2.66, "Ni–Rh": 2.68, "Zr–Rh": 2.69}, "neighbours": {"Zr": "6 Rh (2 at 2.69, 2 at 2.70 and 2 at 2.71 Å) and 6 Ni (2 at 2.70 and 4 at 2.74 Å) [cuboctahedron]", "Ni1": "4 Ni at 2.66 Å, 4 Zr at 2.70 Å and 4 Rh at 2.74 Å [cuboctahedron]", "Ni2": "2 Ni at 2.66 Å, 6 Rh (2 at 2.68, 2 at 2.72 and 2 at 2.74 Å) and 4 Zr at 2.74 Å [cuboctahedron]", "Rh1": "8 Ni (4 at 2.68 and 4 at 2.74 Å) and 4 Zr at 2.69 Å [cuboctahedron]", "Rh2": "4 Zr at 2.70 Å, 4 Ni at 2.74 Å and 4 Rh at 2.74 Å [cuboctahedron]", "Rh3": "4 Zr at 2.71 Å, 4 Ni at 2.72 Å and 4 Rh at 2.74 Å [cuboctahedron]"}, "shortest_distances_of_other_pairs_Å": {"Zr–Zr": 3.74}, "lowest_mixture_of_other_formulas": [{"formula": "ZrNi2Rh", "space_group": "P4/mmm", "share_of_atoms": 0.5, "formation_energy_eV_per_atom": -0.551, "structure_is_from": "Alexandria"}, {"formula": "ZrNiRh2", "space_group": "P4/mmm", "share_of_atoms": 0.5, "formation_energy_eV_per_atom": -0.646, "structure_is_by_analogy": true}], "energy_above_that_mixture_meV_per_atom": -1}, "run_times": {"relaxation_and_ground_state": ["r²SCAN single point, 14 runs (8 atoms): from 7 s (72 k-points, spin-polarised) to 39 s (294 k-points, spin-polarised, light settings) on 4 vCPUs, summing to 4.3 min.", "r²SCAN relaxation, 2 runs (8 atoms, spin-polarised, 4 steps): 34 s (800 k-points) and 36 s (392 k-points) on 4 vCPUs.", "r²SCAN relaxation, 2 runs (8 atoms): 7 s (392 k-points, 6 steps) and 16 s (800 k-points, 4 steps) on 16 vCPUs.", "r²SCAN single point with band energies (8 atoms, 800 k-points, bands at 304 k-points, spin-polarised): 60 s on 4 vCPUs (Intel Xeon 6975P-C).", "Together these used 32 vCPU-minutes."]}}